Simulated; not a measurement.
{"formula": "Co2Fe3Nb(PO4)6", "space_group": "R3", "property": "refractive index and optical absorption", "method": {"name": "r²SCAN+U by independent particles, moved to HSE06's gap, without excitons, local fields, phonons or spin–orbit coupling", "program": "dft", "known_error": "We have no test on magnets, and in our tests on 54 other crystals with direct gaps over 1.2 eV, it missed the refractive index measured below the gap by 3% on average."}, "notes": ["In a magnet one shift for all transitions is crude, and those within an ion's own shell, which colour many such crystals, are missing.", "The onsets share the error of HSE06's gap. In our tests on 44 magnetic insulators of 3d metals, HSE06 missed the measured gap, mostly an edge of absorption, by 0.7 eV on average, and was usually too wide.", "The remaining notes are on the crystal's structure and ground state.", "In our tests on oxides, the gap in r²SCAN with a U missed measured ones by 0.5 eV on average, and was about as often too wide as too narrow.", "r²SCAN+U can choose the wrong magnetic order, or give one to a crystal that really has none."], "caution": "Some of these results are doubtful; see the notes after them.", "structure": {"cell": {"a": 8.597, "c": 20.653}, "sites": [["Co", "3a", 0, 0, -0.0009], ["Co", "3a", 0, 0, 0.4961], ["Fe", "3a", 0, 0, 0.1412], ["Fe", "3a", 0, 0, 0.3515], ["Fe", "3a", 0, 0, 0.639], ["Nb", "3a", 0, 0, 0.8518], ["P", "9b", 0.0043, 0.7095, 0.2457], ["P", "9b", 0.0341, 0.3669, 0.4093], ["O", "9b", 0.001, 0.803, 0.3072], ["O", "9b", 0.0109, 0.1944, 0.8035], ["O", "9b", 0.0104, 0.8307, 0.9185], ["O", "9b", 0.0207, 0.185, 0.4216], ["O", "9b", 0.1395, 0.4658, 0.3503], ["O", "9b", 0.144, 0.6794, 0.8517], ["O", "9b", 0.1667, 0.4861, 0.7378], ["O", "9b", 0.1693, 0.6864, 0.2374]], "relaxed_in": "r²SCAN+U (U = 2.3 eV on Co and 2.5 eV on Fe)", "starting_structure": "a calculated one from the Alexandria database"}, "values": {"refractive_index_at_long_wavelengths": 1.81, "electronic_permittivity": 3.27, "refractive_index_at_589_nm": 1.86, "refractive_index_at_589_nm_by_polarisation": {"across c": 1.85, "along c": 1.86}, "birefringence_at_long_wavelengths": 0.017, "birefringence_at_589_nm": 0.014, "abbe_number": 22, "onset_of_direct_absorption_at_1_per_μm_eV": 4.05, "onset_above_band_gap_eV": 0.35, "onset_of_direct_absorption_at_10_per_μm_eV": 4.23, "direct_absorption_at_589_nm_per_μm": 0, "efficiency_of_an_ideal_solar_cell_0.5_μm_thick_by_direct_absorption_percent": 0.0}, "ground_state": {"method": "r²SCAN+U", "program": "dft", "energy_above_hull_meV_per_atom": 27, "magnetic_order": "ferrimagnetic", "kind_of_order_is_decided_in_this_method": false}, "notes_on_the_results": {"notes": ["Every transition is moved up by 1.04 eV, which makes the least direct gap 3.95 eV, as in HSE06. The band gap in HSE06 is 3.71 eV, and without a phonon or the flip of a spin nothing is absorbed between the two.", "The transition across r²SCAN+U's least direct gap, at Γ, is forbidden or nearly so: its Kane energy 2|p|²/m is under 0.01 eV. The first transition at that point whose mean Kane energy is 1 eV or more lies 1.33 eV higher.", "Some polarisation reaches 1 per μm at 4.04 eV, and at 4.15 eV all of them do, a spread of 0.10 eV. By axis, it is first reached at 4.05 eV across c and 4.14 eV along c.", "Up to 11 eV, the mean ε₂, smoothed by 0.1 eV, has a peak of 2.9 at 5.3 eV.", "The order of its spins splits polarisations that the given structure makes alike, so the spread of the onsets is unsure, and the birefringence may owe something to that order.", "The remaining notes are on the crystal's structure and ground state.", "The magnetic order is undecided, since the lowest states are too close to rank with confidence."]}, "run_times": {"this_property": ["HSE06 single point with band energies (36 atoms, 3×3×3 k-mesh, bands at 8 k-points, spin-polarised): 4.0 min on 32 vCPUs (AMD EPYC).", "r²SCAN+U single point with independent-particle optics (36 atoms, 90 k-points, 45-point k-mesh for the optics, 264 bands, k·p interpolation between the k-points, spin-polarised): 4.2 min on 16 vCPUs (AMD EPYC).", "r²SCAN+U single point with independent-particle optics (36 atoms, 90 k-points, 1 k-point for the optics, 84 empty bands, spin-polarised): 6.7 min on 16 vCPUs (AMD EPYC).", "Together these used 5.1 vCPU-hours."]}}